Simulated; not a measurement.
{"step": "HfNCl3* → HfCl3* + N*", "face": "HfN(100)", "about": "Part of a network of reactions for the thermal atomic layer deposition of HfN on itself. The slab was cut from the crystal at rev-vdW-DF2's lattice (a = 4.529 Å), and is 6.9 Å thick, with its lowest 50% of atoms held and Hf and N outermost. In rev-vdW-DF2 it had the lowest surface energy of 6 endings with the film's own formula, of 6 low-index faces that aren't polar, each in its smallest cell. In rev-vdW-DF2's tests of this slab with Cl, CO and an adatom, a finer k-mesh than the energies' moved an energy of adsorption by up to 0.02 eV (1.1%), a wider cell (where the site was the same) by 0.01 eV (0.6%), and more held layers by 0.07 eV (3.0%), where the percentages are of those energies' mean size. Its low work function can bring the program's warning of density in the vacuum, but 7.5 Å more vacuum moved the energies of NH₃, NH₂ and Br by at most 0.001 eV (0.1% of their binding). Vibrations are taken on a rigid slab, so by the reduced mass the stretch of a bond to one of its N, other than H's, can be a quarter or more too low.", "method": "Plane-wave PAW DFT in our DFT code. rev-vdW-DF2 made the structures and vibrations, from starts that learned potentials proposed, and r²SCAN+rVV10, optB88-vdW and RPBE are single points on those structures. optB88-vdW is close kin to rev-vdW-DF2, so their agreement shows little, and RPBE has no dispersion, so it binds large fragments too weakly. A star marks what is adsorbed. Each fragment is alone in its cell on a clean face, where a film that grows is crowded and rough. Energies are electronic, with no zero-point energy unless they say so. The slab is Hf40N40, with its lowest 40 atoms held, in a cell of 1.03 nm² by 25 Å, with a dipole correction. Its k-mesh is 2×2 shifted for structures and 3×3 for energies, which are extrapolated from a Gaussian smearing of 0.2 eV. Each energy had a search for lower electronic states. rev-vdW-DF2's also tested for a magnet, and the other methods have spin only where it found one. Wavenumbers are with the slab held still, so by the reduced mass the stretch of a bond to one of its atoms is too low, by up to about half where that atom is much the lighter. Reactants and products are each at their lowest found, and apart, from runs that aren't among those timed here. Atoms count as bonded within 1.22 times the sum of their covalent radii plus 0.1 Å, and hollows of different stacking aren't told apart.", "search": "The learned potential PET-MAD began 18 scans and 40 guesses with the bonds half made, and refined the lowest, which it also tried at 24 other places. Another learned potential climbed from 32 copies of the lowest tops. DFT tried 2 of the lowest paths, and a lower one may exist. Moves between sites and conformers are taken to be faster than the step. One calculator jumped between all these structures, which is the likely cause of any warning on its trajectory's energy.", "known_errors": ["Against 15 barriers of small molecules on Ru, Rh, Ir and NiAl, derived from measurements (three are those of functionals that match molecular beams, one of them RPBE), the mean absolute error was 0.41 eV (46% of the mean size) in rev-vdW-DF2, 0.50 (55%) in r²SCAN+rVV10, 0.35 (39%) in optB88-vdW and 0.16 (18%) in RPBE. On average rev-vdW-DF2 put the 7 from the gas 0.56 eV (77%) too low, the 5 splittings on the surface 0.29 eV (31%) too low and the 3 recombinations 0.28 eV (22%) too high. In rev-vdW-DF2, 29 differences between them of over 0.2 eV (0.87 on average) were 58% off, and 86% had the right sign. So rev-vdW-DF2 missed our pass mark (0.2 eV and 25%, with differences under 50% off and 85% right in sign). RPBE met it. Trends between faces are barely tested. No measured case had a halogen, a precursor or a large ligand, or was on Mo or a silicide.", "In all 26 whole reactions that were checked against tabulated enthalpies (of metal halides, carbonyls and RuO₄), all four methods put the way from the gaseous precursor to the film too far uphill, by a mean 1.6 to 1.9 eV a molecule (47% to 57% of the mean size). Their spread doesn't show this error, and how it's shared among the steps is unknown.", "A random 162 steps were searched again on PET-MAD alone, about three times as hard and from another seed. In rev-vdW-DF2 its top was over 0.1 eV lower (about 14% of a typical barrier) in 24, and that much higher in 11. Only 10 of the lower ones were converged saddles that lead to the products, and those were at most 0.5 eV lower.", "As a test of the program alone, VASP made r²SCAN+rVV10 single points on the same structures for 1099 steps of smaller fragments without spin. Its barriers differed from our DFT code's by a mean 0.004 eV (0.6% of their mean size), and by at most 0.03."], "outcome": "The top is a saddle that was converged on DFT's forces, with a negative curvature along its mode. DFT relaxations from its two sides gave the structures before and after it. Those could stop at 0.05 eV/Å, so either may be a shelf and no true minimum.", "top_above_the_reactants_eV": {"rev-vdW-DF2": 3.59, "r²SCAN+rVV10": 4.01, "optB88-vdW": 3.76, "RPBE": 3.85, "range": "0.42 eV, 11% of their mean size (0.42 eV without RPBE)"}, "reaction_energy_eV": {"rev-vdW-DF2": 2.89, "r²SCAN+rVV10": 2.85, "optB88-vdW": 2.85, "RPBE": 2.83, "range": "0.06 eV, 2% of their mean size (0.04 eV without RPBE)", "signs": "agree"}, "rates": {"about": "By transition-state theory, at kT/h over the highest in free energy of the top and the two sides, with no tunnelling, diffusion or count of equivalent paths. Where two fragments meet, a constant is per site, and is to be multiplied by both coverages. The adsorbate's atoms vibrate harmonically on a rigid slab, with imaginary modes and those under 50 cm⁻¹ raised to that, which understates the entropy of what is loosely bound.", "°C": [200, 300, 400], "forward": {"rev-vdW-DF2_zero_point_change_to_the_top_eV": -0.03, "rev-vdW-DF2_prefactor_over_the_top_at_300_°C_per_s": "3.3e+12", "log10_rate_constant_per_s": {"rev-vdW-DF2": [-25.5, -18.8, -14.2], "r²SCAN+rVV10": [-29.9, -22.5, -17.2], "optB88-vdW": [-27.3, -20.3, -15.4], "RPBE": [-28.3, -21.1, -16.1], "range": [4.4, 3.7, 3.0], "range_without_RPBE": [4.4, 3.7, 3.0]}}, "backward": {"rev-vdW-DF2_zero_point_change_to_the_top_eV": -0.01, "rev-vdW-DF2_prefactor_over_the_top_at_300_°C_per_s": "1.3e+12", "log10_rate_constant_per_s": {"rev-vdW-DF2": [4.7, 6.0, 6.9], "r²SCAN+rVV10": [-0.1, 2.1, 3.6], "optB88-vdW": [2.5, 4.2, 5.4], "RPBE": [1.3, 3.2, 4.6], "range": [4.8, 3.9, 3.3], "range_without_RPBE": [4.8, 3.9, 3.3]}}}, "in_rev-vdW-DF2": {"apart": {"HfNCl3*": "Hf to 4 Hf and 1 N; Cl to 1 Hf (×3); N to 1 Hf", "HfCl3*": "Hf to 4 Hf and 1 N; Cl to 1 Hf (×3)", "N*": "N to 2 Hf"}, "along_the_path": {"before": {"eV_against_the_top_on_the_structures_mesh": -3.59, "parting_Hf1–N5_Å": 1.9, "bonded": "Hf to 4 Hf and 1 N; Cl to 1 Hf (×3); N to 1 Hf"}, "top": {"eV_against_the_top_on_the_structures_mesh": 0.0, "parting_Hf1–N5_Å": 2.87, "bonded": "Hf to 4 Hf and 1 N; Cl to 1 Hf (×3); N to 2 Hf and 1 N"}, "after": {"eV_against_the_top_on_the_structures_mesh": -0.01, "parting_Hf1–N5_Å": 3.35, "bonded": "Hf to 4 Hf and 1 N; Cl to 1 Hf (×3); N to 2 Hf and 1 N"}}, "at_the_top": {"bonds_to_the_slab_Å": {"Hf1–N(s)": [2.08], "Hf1–Hf(s)": [3.02, 3.04, 3.3, 3.34], "Cl2–Hf(s)": [2.68], "Cl3–Hf(s)": [2.6], "Cl4–Hf(s)": [2.63], "N5–N(s)": [1.51], "N5–Hf(s)": [2.13, 2.23]}, "own_bonds_Å": {"Hf1–Cl2": 2.46, "Hf1–Cl3": 2.54, "Hf1–Cl4": 2.53}, "bader_charge_e": -1.36, "bader_charges_e": {"Hf1": 1.74, "Cl2": -0.69, "Cl3": -0.7, "Cl4": -0.72, "N5": -0.99}, "work_function_eV": {"clean": 2.87, "with_it": 3.55}, "d_band_centre_of_the_bonded_atoms_when_clean_eV": 1.44, "largest_move_of_a_slab_atom_Å": 0.18, "wavenumbers_cm-1": "26 63 82 104 130 156 166 169 191 243 262 282 306 430 520", "structure_Å": "Hf1 0.00 0.00 2.06; Cl2 2.03 -1.30 2.57; Cl3 -1.33 -2.10 2.59; Cl4 -2.19 1.15 2.59; N5 2.22 1.60 1.19; Hf(s) -2.44 0.93 -0.02; Hf(s) -1.43 -2.14 -0.01; Hf(s) 1.70 -1.27 -0.09; Hf(s) 0.59 2.05 -0.11; N(s) -0.33 -0.08 0.01; Hf(s) 3.58 2.91 -0.01; N(s) 2.68 0.78 0.01"}}, "doubts": ["Some of these results are doubtful; see the notes after them."], "notes_on_the_results": {"doubts": ["On a rigid slab the saddle has no imaginary mode, so its lowest one is left out of the rates."]}, "run_times": ["a search for a fragment's poses with the learned potential PET-MAD (85 atoms): 719 s on 16 vCPUs (Intel Xeon).", "a search for a step's saddles with the learned potential PET-MAD (85 atoms): 743 s on 16 vCPUs (Intel Xeon).", "rev-vdW-DF2 search for a saddle and its ends in our DFT code, with the learned potential PET-MAD choosing the steps, 3 runs (85 atoms): 434 to 1,426 s each on 16 vCPUs (AMD EPYC, Intel Xeon).", "rev-vdW-DF2 relaxation of a slab in our DFT code (80 atoms): 41 s on 16 vCPUs (AMD EPYC).", "rev-vdW-DF2 single point on a slab in our DFT code, with a search for lower electronic states, 3 runs (80 to 85 atoms): 50 to 641 s each on 16 vCPUs (AMD EPYC, Intel Xeon).", "r²SCAN+rVV10 single point on a slab in our DFT code, with a search for lower electronic states, 2 runs (80 to 85 atoms): 185 to 226 s each on 16 vCPUs (AMD EPYC, Intel Xeon).", "optB88-vdW single point on a slab in our DFT code, with a search for lower electronic states, 2 runs (80 to 85 atoms): 68 to 129 s each on 16 vCPUs (AMD EPYC, Intel Xeon).", "RPBE single point on a slab in our DFT code, with a search for lower electronic states, 2 runs (80 to 85 atoms): 60 to 189 s each on 16 vCPUs (AMD EPYC, Intel Xeon).", "searches for saddles and their ends with a learned potential, and not DFT (85 atoms): 30 s on one shared H100.", "rev-vdW-DF2 relaxation of a held top in our DFT code, with the learned potential PET-MAD choosing the steps (85 atoms): 183 s on 16 vCPUs (Intel Xeon).", "rev-vdW-DF2 force constants of an adsorbate by finite differences in our DFT code (85 atoms): 582 s on 16 vCPUs (Intel Xeon)."]}